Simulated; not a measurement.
{"formula": "Rb2U3NpO12", "space_group": "C2/m", "property": "Mössbauer parameters", "of": {"nucleus": "237Np"}, "method": {"name": "r²SCAN", "program": "dft", "known_error": "In our tests its isomer shifts missed 6 measured ones by 6 mm/s on average, of a range of 92."}, "notes": ["The parameters are for atoms at rest. They are calculated with harder PAW data than usual. Velocities are for the γ ray of 59.54 keV. They are calculated without the U, on the structure and in the magnetic order that r²SCAN+U gave. The coupling is eQVzz, for the ground level's tabulated quadrupole moment Q of +3886 mb (Stone, IAEA, INDC(NDS)-0833, 2021).", "The isomer shift is against NpAl₂, from the density at the nucleus by a straight line that is fitted to the measured shifts of 6 sites. So few sites, of which only one is in a metal, make the known error itself unsure. The one of Np(VI) was missed by 16 mm/s when it was left out of the fit. We haven't compared this nucleus's calculated couplings with measured ones.", "Spin–orbit coupling is left out, which can move the gradients at and beside U and Np. In our tests it moved some heavy elements' by next to nothing, and Bi's in Bi₂Se₃ by over half.", "The gradients are those of the magnetic state, whose order, uneven filling of the orbitals or slight distortion can give a site a gradient or an asymmetry that the structure's symmetry forbids.", "The remaining notes are on the crystal's structure and ground state.", "The ground state's moments on uranium and neptunium are the spins alone, without the orbital moments that spin–orbit coupling brings. The real moments on uranium and neptunium, and their order, may be quite different, or they may vanish.", "In our tests on UO₂, CeO₂ and CeF₃, the gap in r²SCAN+U was about 1 to 3 eV too narrow (against the measured gaps in Chen and Kaltsoyannis, J. Phys. Chem. C 126, 11426, 2022; Lukens et al., Chemical Science, 2023; and Itoh et al., Journal of Luminescence, 2009).", "With spin–orbit coupling a gap in r²SCAN+U is usually too narrow, so it needn't be nearer the real one than the gap without.", "r²SCAN+U can choose the wrong magnetic order, or give one to a crystal that really has none.", "With a U, an order of the f orbitals can distort a crystal far more than it really does."], "caution": "The crystal's structure or ground state is in some doubt; see the notes after the results.", "structure": {"cell": {"a": 13.711, "b": 7.985, "c": 7.928, "beta": 124.53}, "sites": [["Rb", "4i", 0.3498, 0, 0.6796], ["U", "2a", 0, 0, 0], ["U", "4e", 0.25, 0.25, 0], ["Np", "2c", 0, 0, 0.5], ["O", "4i", 0.0665, 0, 0.3391], ["O", "4i", 0.3124, 0, 0.0448], ["O", "8j", 0.1232, 0.188, 0.0686], ["O", "8j", 0.135, 0.196, 0.7075]], "relaxed_in": "r²SCAN+U (U = 1 eV on uranium and 1 eV on Np)", "starting_structure": "a calculated one from the Alexandria database"}, "values": {"sites": {"Np": {"isomer_shift_mm_per_s": -34, "quadrupole_coupling_mm_per_s": null}}}, "ground_state": {"method": "r²SCAN+U", "program": "dft", "energy_above_hull_meV_per_atom": 55, "magnetic_order": "ferrimagnetic", "kind_of_order_is_decided_in_this_method": false}, "notes_on_the_results": {"notes": ["At Np the calculation gives a quadrupole coupling eQVzz of +48.68 mm/s, from Vzz = +24.9 at 13° to its shortest bond (to O) and η = 0.71, with Vzz in 10²¹ V/m².", "No quadrupole coupling is given as a value, since the f shell may be partly filled, and this calculation can't be relied on for which of its orbitals are filled.", "No hyperfine field is given, since at Np it usually comes mostly from the 5f electrons' orbital moment, which needs spin–orbit coupling.", "The remaining notes are on the crystal's structure and ground state.", "The crystal's relaxation moved far from the starting structure.", "The crystal's relaxation began in space group R-3m with 18 atoms in the primitive cell, and didn't keep that symmetry.", "The magnetic order is undecided, since the lowest states are too close to rank with confidence.", "The electrons with a U may settle in several states, and this is the lowest that a search found in this cell."]}, "run_times": {"this_property": ["r²SCAN single point (18 atoms, 3×3×3 k-mesh, spin-polarised): 1.9 min on 4 vCPUs (Intel Xeon).", "r²SCAN single point (18 atoms, 120 k-points, spin-polarised): 69 s on 16 vCPUs (Intel Xeon).", "r²SCAN single point with electric field gradients (18 atoms, 120 k-points, spin-polarised, 800 eV cutoff): 2.4 min on 16 vCPUs (Intel Xeon).", "Together these used 65 vCPU-minutes."]}}